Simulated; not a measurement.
{"formula": "KCaAlH6", "space_group": "P312", "property": "band gap", "method": {"name": "HSE06, without phonons or spin–orbit coupling, but for the values that name the coupling", "program": "dft", "known_error": "In our tests on 150 semiconductors to which it gave 1 to 4 eV, HSE06 missed the measured gap by 0.3 eV on average, and was up to about 1 eV too narrow in ionic ones."}, "notes": ["HSE06's band edges were sought on its k-mesh, at points where the ground state's bands lie at or near their edges, and where its own levels pointed to a narrower gap. So a place that symmetry doesn't fix is usually taken from those bands, and is only rough.", "Coordinates of k are in the reciprocal axes of the conventional cell."], "structure": {"cell": {"a": 5.407, "c": 5.453}, "sites": [["K", "1a", 0, 0, 0], ["Ca", "1d", "1/3", "2/3", 0.5], ["Al", "1f", "2/3", "1/3", 0.5], ["H", "6l", 0.4105, 0.0602, 0.6865]], "relaxed_in": "r²SCAN", "starting_structure": "a calculated one from the Alexandria database"}, "values": {"band_gap_eV": 3.51, "gap_type": "indirect", "valence_top_at": "near k = (0, 0, 0.14)", "conduction_bottom_at": "Γ", "least_direct_gap_eV": 3.56, "least_direct_gap_at": "Γ", "band_gap_with_spin_orbit_eV": 3.51}, "ground_state": {"method": "r²SCAN", "program": "dft", "energy_above_hull_meV_per_atom": 70, "band_gap_eV": 2.87, "magnetic_order": "none"}, "notes_on_the_results": {"notes": ["At their nearest, the two edges' k-points lie 0.16 Å⁻¹ apart.", "Spin–orbit coupling doesn't change the gap in r²SCAN on this structure, and so is taken not to change HSE06's."]}, "run_times": {"this_property": ["HSE06 single point with band energies (9 atoms, 81 k-points, bands at 4 k-points): 5 s on 16 vCPUs (AMD EPYC).", "r²SCAN+SOC single point with band energies (9 atoms, 81 k-points, with a search for the band edges over many further k-points): 16 s on 16 vCPUs (Intel Xeon).", "Together these used 5.6 vCPU-minutes.", "Of these, the runs added for a study of the band edges with spin–orbit coupling (methods run: r²SCAN+SOC) used 4.3 vCPU-minutes.", "A calculation may also rest on runs that weren't added for it."]}}